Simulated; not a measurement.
{"formula": "Sc6SiP2Te3", "space_group": "C2/m", "property": "plasma frequency and Fermi velocity", "method": {"name": "r²SCAN", "program": "The DFT code and BoltzTraP2 26.3.1", "known_error": "In our tests on 28 metals, its plasma frequencies missed the measured ones by 13% in the median and were mostly too high, most of all in the magnets Fe and FeSn, at 1.7 and 2.6 times the measured."}, "notes": ["BoltzTraP2 interpolated the bands from 614 irreducible k-points. The sums over the Fermi surface are at 300 K, without spin–orbit coupling. The plasma frequency is Drude's, unscreened. All electrons are taken to have one mean free path λ, which isn't calculated. Correlations that make electrons heavier are left out."], "values": {"plasma_frequency_eV": 3.38, "rms_fermi_velocity_1e5_m_per_s": 5.23, "resistivity_times_mean_free_path_1e-16_ohm_m2": 23.3, "lowest_plasma_frequency_eV": 2.21, "highest_plasma_frequency_eV": 3.93, "resistivity_times_mean_free_path_along_best_axis_1e-16_ohm_m2": 17.1, "resistivity_times_mean_free_path_along_worst_axis_1e-16_ohm_m2": 50.6}, "structure": {"cell": {"a": 17.492, "b": 3.933, "c": 8.066, "beta": 105.26}, "sites": [["Sc", "4i", 0.1586, 0, 0.1084], ["Sc", "4i", 0.1765, 0, 0.5607], ["Sc", "4i", 0.4911, 0, 0.7692], ["Si", "2a", 0, 0, 0], ["P", "4i", 0.3327, 0, 0.6646], ["Te", "2c", 0, 0, 0.5], ["Te", "4i", 0.333, 0, 0.1671]], "relaxed_in": "r²SCAN", "starting_structure": "a calculated one from the Alexandria database"}, "ground_state": {"method": "r²SCAN", "program": "dft", "energy_above_hull_meV_per_atom": 33, "magnetic_order": "none"}, "notes_on_the_results": {"notes": ["The plasma frequency is 3.93 eV along b, 3.73 at 21° from [101] and 2.21 at 21° from [10−1], with a root mean square of 3.38. On their own k-mesh, these sums have 0.36 states per eV and atom at the Fermi level.", "The resistivity times λ is 17.1 × 10⁻¹⁶ Ω m² along b, 19.7 at 23° from [101] and 50.6 at 19° from [10−1], with a harmonic mean of 23.3."]}, "run_times": {"this_property": ["r²SCAN single point with band energies, 5 runs (12 atoms, 200 k-points): from 14 s (bands at 86 k-points) to 24 s (bands at 320 k-points) on 16 vCPUs (AMD EPYC), summing to 99 s.", "BoltzTraP2, band interpolation and Boltzmann transport, 3 runs (12 atoms, 4 bands): from 4 s (86 irreducible k-points) to 4 s (614 irreducible k-points) on 4 vCPUs (AMD EPYC), summing to 12 s.", "Together these used 27 vCPU-minutes."]}}